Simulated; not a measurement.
{"formula": "Pd2SnSi", "space_group": "Pmn2_1", "property": "band gap", "method": {"name": "HSE06, without phonons or spin–orbit coupling", "program": "dft", "known_error": "In our tests HSE06 closed several narrow gaps, of up to 0.3 eV, and an optical one of 0.75 eV. A zero can also be false where the real crystal has a lower symmetry."}, "notes": ["The remaining notes are on the crystal's structure and ground state.", "r²SCAN puts grey tin, the reference for Sn, about 0.1 eV per atom too far below white tin, the metal (against the real difference in Mehl et al., arXiv:2010.07168). So a metal's formation energy can be about 0.1 eV too high for each Sn atom, as our fit to measured intermetallics also finds, with a wide scatter. That changes its energy above the hull only where elemental Sn is a competing phase."], "structure": {"cell": {"a": 3.485, "b": 6.246, "c": 6.262}, "sites": [["Pd", "2a", 0, 0.2088, 0], ["Pd", "2a", 0, 0.7795, 0.117], ["Sn", "2a", 0, 0.5519, 0.7347], ["Si", "2a", 0, 0.0645, 0.386]], "relaxed_in": "r²SCAN", "starting_structure": "a calculated one from the Open Quantum Materials Database"}, "values": {"band_gap_eV": 0.0, "band_gap_with_spin_orbit_eV": null}, "ground_state": {"method": "r²SCAN", "program": "dft", "energy_above_hull_meV_per_atom": 25, "band_gap_eV": 0.0, "band_gap_with_spin_orbit_eV": 0.0, "magnetic_order": "none"}, "notes_on_the_results": {"notes": ["HSE06 with spin–orbit coupling wasn't run, since so plain a metal would have no gap with it either."]}, "run_times": {"this_property": ["HSE06 single point with band energies (8 atoms, 108 k-points, bands at 8 k-points): 61 s on 16 vCPUs (Intel Xeon)."]}}